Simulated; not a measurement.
{"formula": "Cs4CaCd3F12", "space_group": "Im-3m", "property": "effective masses", "method": {"name": "r²SCAN without spin–orbit coupling or phonons, as the bare bands' conductivity masses, averaged over each edge's carriers at 300 K", "program": "The DFT code and BoltzTraP2 26.3.1", "known_error": "In our tests against HSE06 with spin–orbit coupling, r²SCAN's mean masses were 8% off for the electrons of 12 semiconductors and 13% off for the holes of nine, which were mostly too light."}, "notes": ["The distance to the next band is the least at one k-point, among the states within 0.1 eV of the edge.", "The calculated cell is nearly 4 copies of a smaller one. That folds the bands, so the next band can be the same one, brought from another wavevector.", "The remaining notes are on the crystal's structure and ground state.", "The gap of a halide in r²SCAN is typically 25 to 35% too narrow, by our tests."], "values": {"electron_mass_mₑ": 0.51, "electron_density_of_states_mass_mₑ": 0.51, "effective_density_of_conduction_states_at_300_K_per_cm3": 9.1e+18, "distance_to_the_next_conduction_band_eV": 2.15, "hole_mass_mₑ": 1.2, "hole_density_of_states_mass_mₑ": 1.1, "effective_density_of_valence_states_at_300_K_per_cm3": 3e+19, "distance_to_the_next_valence_band_eV": 0.52}, "structure": {"cell": {"a": 8.972}, "sites": [["Cs", "8c", 0.25, 0.25, 0.25], ["Ca", "2a", 0, 0, 0], ["Cd", "6b", 0, 0.5, 0.5], ["F", "12d", 0.25, 0, 0.5], ["F", "12e", 0.2509, 0, 0]], "relaxed_in": "r²SCAN", "starting_structure": "a calculated one from the Alexandria database"}, "ground_state": {"method": "r²SCAN", "program": "dft", "energy_above_hull_meV_per_atom": 0, "magnetic_order": "none"}, "run_times": {"this_property": ["r²SCAN single point with band energies, 2 runs (20 atoms, 3×3×3 k-mesh): 24 s (bands at 16 k-points) and 26 s (bands at 22 k-points) on 4 vCPUs (Intel Xeon).", "r²SCAN single point with band energies, 3 runs (20 atoms, 3×3×3 k-mesh): from 14 s (bands at 51 k-points) to 32 s (bands at 320 k-points) on 16 vCPUs (Intel Xeon), summing to 71 s.", "BoltzTraP2, band interpolation and Boltzmann transport (20 atoms, 3 bands, 69 irreducible k-points): 3 s on 4 vCPUs (Intel Xeon).", "Together these used 22 vCPU-minutes."]}}